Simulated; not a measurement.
{"formula": "LiYO2", "space_group": "P2_1/c", "property": "effective masses", "method": {"name": "r²SCAN without spin–orbit coupling or phonons, as the bare bands' conductivity masses, averaged over each edge's carriers at 300 K", "program": "The DFT code and BoltzTraP2 26.3.1", "known_error": "In our tests against HSE06 with spin–orbit coupling, r²SCAN's mean masses were 8% off for the electrons of 12 semiconductors and 13% off for the holes of nine, which were mostly too light."}, "notes": ["A carrier's mass is the harmonic mean over directions.", "The distance to the next band is the least at one k-point, among the states within 0.1 eV of the edge.", "Coordinates of k are in the reciprocal axes of the conventional cell.", "The remaining notes are on the crystal's structure and ground state.", "A real form can lie above another if it is made at high pressure or temperature. DFT can also misrank two forms, as r²SCAN puts rutile above anatase, and hcp Co above bcc.", "The gap in r²SCAN is typically 20 to 30% too narrow, by our tests."], "caution": "The crystal's structure or ground state is in some doubt; see the notes after the results.", "values": {"electron_mass_mₑ": 0.5, "electron_masses_by_direction_mₑ": {"at 8° from [10−1]": 0.41, "along b": 0.56, "at 9° from [101]": 0.58}, "electron_density_of_states_mass_mₑ": 0.5, "effective_density_of_conduction_states_at_300_K_per_cm3": 8.9e+18, "conduction_bottom_at": "Γ", "distance_to_the_next_conduction_band_eV": 1.06, "hole_mass_mₑ": 1.9, "hole_masses_by_direction_mₑ": {"at 5° from [101]": 1.2, "along b": 1.4, "at 4° from [10−1]": 20}, "hole_density_of_states_mass_mₑ": 5.8, "effective_density_of_valence_states_at_300_K_per_cm3": 3.5e+20, "valence_top_at": "near k = (0.19, 0, −0.25)", "distance_to_the_next_valence_band_eV": 0.0}, "structure": {"cell": {"a": 6.2, "b": 6.099, "c": 6.31, "beta": 119.65}, "sites": [["Li", "4e", 0.203, 0.1596, 0.4259], ["Y", "4e", 0.2693, 0.6321, 0.5254], ["O", "4e", 0.0487, 0.6063, 0.7371], ["O", "4e", 0.4839, 0.1772, 0.1458]], "relaxed_in": "r²SCAN", "starting_structure": "a calculated one from the Materials Project"}, "ground_state": {"method": "r²SCAN", "program": "dft", "energy_above_hull_meV_per_atom": 15, "magnetic_order": "none"}, "notes_on_the_results": {"notes": ["The valence band comes within 0.02 eV of its top at Γ too.", "The remaining notes are on the crystal's structure and ground state.", "The crystal lies 15 meV per atom above another structure of this formula, one built by analogy with a form of LiDyO₂, in space group Pnma."]}, "run_times": {"this_property": ["r²SCAN single point with band energies, 5 runs (16 atoms, 48 k-points): from 6 s (bands at 86 k-points) to 17 s (bands at 320 k-points) on 16 vCPUs (AMD EPYC), summing to 50 s.", "r²SCAN single point with band energies (16 atoms, 48 k-points, bands at 1 k-point): 8 s on 4 vCPUs (AMD EPYC).", "BoltzTraP2, band interpolation and Boltzmann transport (16 atoms, 6 bands, 601 irreducible k-points): 9 s on 4 vCPUs (AMD EPYC).", "Together these used 14 vCPU-minutes."]}}